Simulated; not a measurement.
{"formula": "UAuSb2", "space_group": "P4/nmm", "property": "electric field gradients and quadrupole couplings", "method": {"name": "r²SCAN", "program": "dft", "known_error": "These runs use the DFT code's usual PAW data, as the ground state did."}, "notes": ["The gradients are for atoms at rest. Vzz is the tensor's principal value of largest size. A coupling is the size of eQVzz/h, for the isotope's tabulated quadrupole moment Q (Stone, IAEA, INDC(NDS)-0833, 2021). A site's number counts its element's sites in the structure's order.", "Spin–orbit coupling is left out, which can move the gradients at and beside U, Au and Sb. In our tests it moved some heavy elements' by next to nothing, and Bi's in Bi₂Se₃ by over half.", "The gradients are those of the magnetic state, whose order, uneven filling of the orbitals or slight distortion can give a site a gradient or an asymmetry that the structure's symmetry forbids. Where it makes a site's atoms differ, the largest is given. An NQR line leaves out the hyperfine field of that order, which would split it.", "The remaining notes are on the crystal's structure and ground state.", "A partly filled 5f shell has several states in r²SCAN, and a calculation can end in one that is up to 0.1 eV per atom above the lowest, with another gap and another ranking of the magnetic orders. In our tests, r²SCAN's volumes for metals with moments on uranium ran from 4% too small to 7% too large.", "DFT can miss strong correlation in the 5f bands of uranium, so the real states at the Fermi level may be quite different.", "r²SCAN can give a metal moments that are too large, or that the real one lacks, and can choose the wrong order."], "caution": "Some of these results are doubtful; see the notes after them.", "values": {"sites": {"U": {"Vzz_1e21_V_per_m2": null}, "Au": {"Vzz_1e21_V_per_m2": -4.65, "asymmetry": 0.26, "Vzz_axis": "at 42° to its shortest bond (to Sb)", "isotope": "197Au", "quadrupole_coupling_size_MHz": 61.5, "highest_NQR_line_MHz": 31.1}, "Sb1": {"Vzz_1e21_V_per_m2": -36.1, "asymmetry": 0.06, "isotope": "121Sb", "quadrupole_coupling_size_MHz": 473, "highest_NQR_line_MHz": 142}, "Sb2": {"Vzz_1e21_V_per_m2": 22.9, "asymmetry": 0.15, "isotope": "121Sb", "quadrupole_coupling_size_MHz": 301, "highest_NQR_line_MHz": 89.8}}}, "structure": {"origin_choice": 2, "cell": {"a": 4.416, "c": 10.145}, "sites": [["U", "2c", 0.25, 0.25, 0.2567], ["Au", "2a", 0.75, 0.25, 0], ["Sb", "2b", 0.75, 0.25, 0.5], ["Sb", "2c", 0.25, 0.25, 0.8172]], "relaxed_in": "r²SCAN", "starting_structure": "a calculated one from the Materials Project"}, "ground_state": {"method": "r²SCAN", "program": "dft", "energy_above_hull_meV_per_atom": 0, "magnetic_order": "ferromagnetic", "kind_of_order_is_decided_in_this_method": false}, "notes_on_the_results": {"notes": ["In 10²¹ V/m², Vzz comes out as −2.14 (asymmetry 0.75) at U. That isn't given as a value, since the f shell may be partly filled, and this calculation can't be relied on for which of its orbitals are filled.", "By Löwdin's projections in the DFT code, Au's d orbitals hold 9.68 electrons, and dxy + dx²−y² − (dxz + dyz)/2 − dz² is +0.05, with z along the axis of Vzz. These counts move charge from anions to cations, so they compare only between sites with like neighbours, and to about 0.03 electron. A positive imbalance makes Vzz more positive, but uneven p orbitals, which aren't counted, often outweigh it.", "The gradient at Au is less sure than the known error says. Those of linear gold(I) were 11 to 38% too small, and those of square-planar gold(III) up to 1.9 mm/s off, most of all where the measured one is near zero.", "At Sb1 and Sb2, a coarser mesh of k-points may change the gradient by up to a quarter, or by 0.04 × 10²¹ V/m² where it is small.", "The remaining notes are on the crystal's structure and ground state.", "One compound that might be among its lowest competing phases, UAu₆ (structure by analogy, space group C2/c, with 14 atoms in its primitive cell), went uncalculated, so the energy above the hull may be too low.", "The ground state's moments on uranium are the spins alone, without the orbital moments that spin–orbit coupling brings. The real moments on uranium, and their order, may be quite different, and in many such metals they vanish.", "The magnetic order is undecided, since an order that lay near or below parallel spins in rougher runs has no final run on this structure.", "A distortion to a lower symmetry strains the crystal by up to 1.3% and shifts atoms by up to 0.07 Å, which is averaged out in the structure that is given."]}, "run_times": {"this_property": ["r²SCAN single point with electric field gradients, 3 runs (16 atoms, 480 k-points, spin-polarised): 3.0 to 6.4 min each on 16 vCPUs (Intel Xeon), summing to 12 min.", "r²SCAN search for the lowest filling of the orbitals with electric field gradients (16 atoms, 480 k-points, spin-polarised): 18 min on 16 vCPUs (Intel Xeon).", "r²SCAN single point with electric field gradients on a coarser k-mesh as a check, 3 runs (16 atoms, 240 k-points, spin-polarised): 3.0 to 5.3 min each on 16 vCPUs (Intel Xeon), summing to 12 min.", "r²SCAN search for the lowest filling of the orbitals with electric field gradients on a coarser k-mesh as a check (16 atoms, 240 k-points, spin-polarised): 6.9 min on 16 vCPUs (Intel Xeon).", "r²SCAN single point (16 atoms, 216 k-points, spin-polarised): 4.8 min on 16 vCPUs (AMD EPYC).", "Together these used 15 vCPU-hours."]}}